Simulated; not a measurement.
{"formula": "LaHPo", "space_group": "P-6m2", "property": "point defect", "of": {"defect": "La vacancy"}, "method": {"name": "r²SCAN supercell at one k-point, searched from several starting structures in PBEsol, corrected for its size, and set against HSE06's band edges", "program": "VASP 6.6.1, with our DFT code for the band edges and the permittivity, and pydefect 0.10.1 for the correction", "known_error": "This sort of defect wasn't checked systematically, but donors' levels deeper than 0.1 eV were 0.4 eV from measured ones on average, and anion vacancies' 0.6 eV; formation energies were 0.5 eV off for Schottky and Frenkel pairs, nearly all in halides, and a like calculation of neutral oxygen vacancies was 0.8 eV off."}, "notes": ["Charges from +3 to −3 were calculated, in a supercell of 48 atoms whose images lie 11.4 Å apart. There, at one mean-value k-point, away from Γ, VASP relaxed 50 defect structures with PBEsol, and then, with r²SCAN, the best at each charge that the defect held. A relaxation stops, often at its first step in the second functional, once it is predicted to gain under 4 meV more in the first or 8 meV in the second, and that gain is counted. One that runs out of steps may have up to 50 meV left. The size correction (after Kumagai and Oba) uses a static permittivity of 14.4 to 16.9 by axis.", "H₂ is taken as no richer than at 1000 K and 1 bar, and all else is at 0 K.", "The remaining notes are on the crystal's structure and ground state.", "Nearly all the compounds of Po from which the hull is built are copies of like elements' compounds, so a missing competing phase is likelier than usual.", "Without spin–orbit coupling, the gap in r²SCAN of a compound of Pb, Bi or Po can be far wider than the real one, as it is in PbTe and Bi₂Te₃.", "With spin–orbit coupling a gap in r²SCAN is usually too narrow, so it needn't be nearer the real one than the gap without."], "caution": "Some of these results are doubtful; see the notes after them.", "values": {"host_band_gap_eV": 2.23, "stable_charges": [2, 1, -1, -3], "transition_levels": [{"charges": "+2/+1", "above_valence_band_eV": 0.21, "below_conduction_band_eV": 2.02}, {"charges": "+1/-1", "above_valence_band_eV": 0.47, "below_conduction_band_eV": 1.76}, {"charges": "-1/-3", "above_valence_band_eV": 1.73, "below_conduction_band_eV": 0.51}], "formation_energy_with_fermi_level_at_valence_band_top_eV": {"+3": 4.43, "+2": 3.78, "+1": 3.99, "0": 4.63, "-1": 4.94, "-2": 7.48, "-3": 8.4}, "formation_energy_with_fermi_level_in_mid_gap_eV": 3.82, "growth_for_these_energies": {"favours_the_defect": "most", "chemical_potentials_from_elements_at_0_K_eV": {"La": -1.67}, "in_equilibrium_with": ["H₂ gas at 1000 K and 1 bar", "solid La₂Po₃ (structure by analogy)"]}, "opposite_growth": {"chemical_potentials_from_elements_at_0_K_eV": {"La": -0.39}, "in_equilibrium_with": ["solid LaH₂ from the Materials Project", "solid LaPo (structure by analogy)"], "adds_to_formation_energy_eV": 1.28}, "unpaired_electrons": {"+2": 1, "+1": 0, "-1": 0, "-3": 0}, "capture_of_a_carrier": {"charge_before": 1, "captures": "electron", "zero_phonon_line_eV": 1.59, "relaxation_energy_eV": 1.01, "mean_phonon_energy_meV": null, "huang_rhys_factor": null, "classical_barrier_to_nonradiative_capture_eV": null, "emission_peak_if_radiative_eV": null, "emission_width_at_300_K_eV": null}}, "structure": {"cell": {"a": 4.294, "c": 4.568}, "sites": [["La", "1a", 0, 0, 0], ["H", "1c", "1/3", "2/3", 0], ["Po", "1f", "2/3", "1/3", 0.5]], "relaxed_in": "r²SCAN", "starting_structure": "a guess, made by putting other elements into another crystal's structure, with its cell estimated from like compounds, by learned potentials and a fit to DFT's volumes"}, "ground_state": {"method": "r²SCAN", "program": "our DFT code", "energy_above_hull_meV_per_atom": 0, "magnetic_order": "none"}, "notes_on_the_results": {"notes": ["Aligned by the mean electrostatic potential, HSE06's valence-band top lies 0.19 eV below r²SCAN's, and its conduction-band bottom 0.09 eV above r²SCAN's, whose gap is 1.95 eV with the supercell's settings. These values leave out spin–orbit coupling, which narrows the ground state's gap by 0.59 eV. Unless it is said below, a deep level stays put while those edges move, so its depth changes by that edge's shift.", "The level (+1/−1) takes more than one electron at once (negative U), and there the charge 0 lies 0.17 eV higher. The level (−1/−3) takes more than one electron at once (negative U), and there the charge −2 lies 0.81 eV higher.", "At a charge of −3, its 3 nearest H (at first 2.48 Å away) move about 0.4 Å outwards. At a charge of −1, one H atom nearby moves 2.2 Å, into the empty site, and then has 1 H at 0.77 Å, while one other H atom moves 2.2 Å towards the site. At a charge of +1, one H atom nearby moves 3.6 Å, into the empty site, and then has 1 H at 0.80 Å, while 2 other H atoms move 2.3 to 3.6 Å, and 4 atoms have between them formed 1 H–H bond of 0.80 Å and 1 H–Po bond of 1.97 Å. At a charge of +2, with one unpaired electron and 60% of the atoms' spin on four Po, one H atom nearby moves 4.4 Å, into the empty site, and then has 1 H at 0.81 Å, while 2 other H atoms move 2.3 to 3.6 Å, and 4 atoms have between them formed 1 H–H bond of 0.81 Å and 1 H–Po bond of 1.92 Å.", "At a charge of +1 the defect can capture an electron from the conduction-band bottom, which frees 1.59 eV. The atoms then rearrange, by 6.5 amu^½ Å in mass-weighted distance, and give 1.01 eV to phonons, so the emission peaks at 0.58 eV. Of that relaxation, 0.05 eV is the correction for the cell's size, mostly for the ions' polarisation beyond it. The motion and its forces are only those within the cell. An atom moves by 1.5 Å or more, so that distance is too long if a like site lies nearer. By the forces that set off that motion, the phonons' mean energy is 81 meV, and so the Huang–Rhys factor is 12. That makes the band 0.67 eV wide at half its height in the cold, and 0.70 eV at 300 K. The two states' parabolas cross 0.08 eV up, which is the classical barrier to capture without light. Any error in HSE06's gap passes into these energies. This capture is at the level (+1/0), 0.65 eV above the valence-band top and 1.59 eV below the conduction-band bottom. That isn't among the levels above, since the state at a charge of 0 misses being stable by 0.17 eV where it comes nearest. In that state, with one unpaired electron and 49% of the atoms' spin on three Po, one H atom nearby moves 2.3 Å, into the empty site, and then has 1 H at 0.77 Å, while one other H atom moves 2.2 Å towards the site. One pair of parabolas doesn't describe so long a move, so the phonons' energy, the Huang–Rhys factor and the barrier can't be trusted. By these energies so much of what the capture frees goes to phonons that it would hardly give light, so its peak and width are only for information. In our tests in GaN, this method's emission peaks were 0.15 to 0.9 eV too low.", "At a charge of −1 or above, the vacancy's holes can bond the anions around it in many ways. So further starting structures brought those anions together, or moved one towards the empty site. The most promising new structures, if any, were also relaxed in r²SCAN, and count where it finds them clearly lower. A still lower one isn't ruled out. Much of the conduction-band bottom lies on La, whose 4f levels r²SCAN misplaces, so the defect's levels are less sure than usual. That near the valence-band top, and at so high a charge, (+2/+1) may not lie in the gap at all, given the error of the correction for the cell's size. Not every starting structure settled in the search for a distortion that traps a hole at a charge of −3, so a lower state at a charge of −2 may have been missed.", "At a charge of +3, where it isn't stable, the last carriers may be the band's own, which only so small a cell holds near the defect. The size correction reaches 2.2 eV, so the energy at a charge of −3 is less sure. Only the nearest neighbours are listed, so longer bonds may be left out."]}, "run_times": {"this_property": ["Our DFT code, r²SCAN single point (3 atoms, 135 k-points): 2 s on 4 vCPUs (Intel Xeon).", "Our DFT code, HSE06 single point with band energies (3 atoms, 135 k-points, bands at 4 k-points): 14 s on 16 vCPUs (AMD EPYC).", "Our DFT code, r²SCAN single point with band energies (3 atoms, 7×7×7 k-mesh, bands at 4 k-points): 3 s on 4 vCPUs (AMD EPYC).", "Our DFT code, r²SCAN DFPT Γ-point phonons, permittivity and Born charges with their ground state (3 atoms, 294 k-points, 384-point k-mesh for the field's response in a reduced basis, 1,440-point k-mesh for the sum of the electric susceptibility): 73 s on 4 vCPUs (AMD EPYC).", "pydefect, finite-size charge corrections, 65 runs: 1 to 4 s each on 4 vCPUs, summing to 2.7 min.", "Its runs, timed or not, include those on the perfect crystal, and any on an element, but not those behind its hull of competing phases."]}}